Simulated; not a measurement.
{"film": "amorphous Ga–Zn oxide (Ga:Zn = 1:2)", "defect": "one added H", "method": "Plane-wave PAW DFT in VASP 6.6.1, with the potentials In_d, Ga_d_GW, Zn, O and H, at 450 eV, in a periodic amorphous cell of about 72 metal atoms, made self-consistent at the one k-point (¼, ¼, ¼). Each run begins with a rough one in PBEsol, which in a charged cell gives a BRMIX warning, as it starts from neutral atoms. Every run is a single point at a structure that r²SCAN relaxed in our DFT code, in a cell that a learned potential had quenched. A defect's structure is a minimum from a search about one site. It needn't be the lowest there, nor its charge the stable one. The cell has one defect for about 100 O, and a uniform background cancels any charge. Its O are matched to the perfect film's by the least movement, which also names any vacant site, and a distance from the defect is from the nearest of that site and its H. r²SCAN and LAK are meta-GGAs, and HSE06 is a screened hybrid. A quadrupole coupling, as NMR sees it, is C_Q = eQV_zz/h, where V_zz is the largest principal value in size of the electric field gradient at the nucleus, with the atoms at rest and no spin. η is that tensor's asymmetry, from 0 to 1, and near 1 the sign of C_Q means little. Q is 2.85783 for ²H, −25.58 for ¹⁷O, 772 for ¹¹⁵In, 107 for ⁷¹Ga and 122 for ⁶⁷Zn, in mb (Pyykkö, Mol. Phys. 116, 1328, 2018), the last good to 8%. The cores are frozen, so their polarisation is left out. The atoms described are any H, any hydroxyl's O, the nearest metal to any H on metal and, where electrons are trapped, the nearby metal or pair of metals whose spheres gain most s electrons in r²SCAN. Beside an H, those must also match the metals that hold the electrons in our DFT code. If that leaves no O or no metal, the most changed one is added, which is that within 4 Å whose 1s level the defect moves most, up or down. In, Ga and Zn count as bonded to O within 2.65, 2.35 and 2.5 Å, and to H within 2.45, 2.2 and 2.25, and H to O within 1.3.", "film's_making": "The film is modelled by 7 cubic, periodic and stoichiometric cells of 156 atoms, with no surface and no hydrogen of their own. A learned potential cooled each from a melt, at 30 K/ps from 1,900 to 700 K, at no pressure. Most compositions were cooled more slowly, but those like this one then tend to crystallise. 1 more of this film's cells was dropped for beginning to crystallise. r²SCAN relaxed the cells to zero pressure, though a cube keeps a shear stress of about 1 GPa, and aged them: it put a vacancy (neutral, and +2) or a proton at each O, or a hydride beside each metal atom, relaxed, undid that and relaxed again, and kept any form that was over 0.04 eV lower with no O–O or metal–metal bond. A wider search can still find lower ones. A sputtered or ALD film isn't made so, and its structure may differ.", "known_errors": "Against PySCF's r²SCAN with all electrons in 11 small molecules, the gradients at In, Ga and Zn were on average 10 to 12% too small with the usual potentials, and 2 to 4% with semicore ones, which free the next s and p shells. With either they were about 4% too small at O, and 3% too large at H. In four cells of amorphous InGaZnO₄, semicore potentials raised In's by 10%, Ga's by 9% and Zn's by 4%. No value here is corrected for that. In five defects' cells with the usual potentials, a cutoff of 600 eV or four k-points moved an element's in r²SCAN by under 1% on average. No larger cell was tried, and no second code has repeated a film.", "lab_check": "Against seven measured couplings of Zn, Ga and O in crystalline oxides and hydroxides, r²SCAN's median miss was 20%, which misses our bar of 15%, LAK's 20% and HSE06's 18%. r²SCAN's were 20 to 26% too small at three Ga, 43% at the one Zn, and up to 17% too large at three O. With semicore potentials, which we tried afterwards, its median miss was 18%. We found none at In or H, or in a film.", "series": "Quadrupole couplings: added H atoms in amorphous Ga–Zn oxide (Ga:Zn = 1:2)", "cell": {"name": "cell 6, site 126", "atoms_with_no_defect": "Ga24 Zn48 O84", "side_Å": 12.54, "film's_density_g/cm³": 5.14}, "charge": "−1", "hydrogen_is": "a hydroxyl", "atoms_within_4_Å_of_the_defect_or_described_below,_by_their_numbers_in_this_cell,_xyz_in_Å": "H 156: 0.00 0.00 0.00; O 133: 0.75 -0.56 -0.25; O 109: -1.88 0.47 0.36; Zn 68: 0.89 -1.95 1.04; Zn 59: 2.09 0.35 -1.21; Ga 2: -2.07 0.18 -1.43; O 120: -0.64 0.97 -2.34; O 81: -1.02 -2.45 1.08; O 84: 0.82 -0.54 2.73; Zn 52: -2.18 -0.97 1.64; O 126: 1.71 2.26 -0.97; Zn 25: -1.80 2.33 1.03; Zn 63: 1.11 2.91 0.91; O 149: -2.22 -1.69 -1.70; Zn 62: -0.07 2.76 -1.78; Ga 1: -0.39 0.80 3.31; O 118: -0.29 2.43 2.42; O 137: -0.73 3.49 -0.12; O 116: 2.62 1.95 1.79; Zn 57: 2.62 0.17 2.74; Zn 31: -0.75 -2.74 -2.55; O 155: -2.05 0.02 3.27; Zn 41: -2.45 -3.00 -0.18; O 111: 2.73 -0.77 -2.66; Zn 26: 2.44 -3.74 0.96", "about_this_form": ["Its H is bonded as at charge +1, and metals nearby trap the two further electrons. Except in Ga-rich films with no In, such forms nearly always lie over their site's form at +1 in HSE06, even with the Fermi level at the conduction edge.", "The film doesn't go back once this defect is undone, so its changes include a lasting rearrangement."], "nuclei": [{"nucleus": "²H of atom 156", "is": "a hydroxyl's H", "neighbours_(and_how_many_O_each_metal_has)": "nearest O at 0.973 and 1.97 Å; its O has Zn at 1.88 Å (4 O), Zn at 1.90 Å (3 O)", "C_Q_MHz": {"r²SCAN": 0.266, "LAK": 0.266, "HSE06": 0.267}, "η": {"r²SCAN": 0.05, "LAK": 0.05, "HSE06": 0.05}}, {"nucleus": "¹⁷O of atom 133", "is": "a hydroxyl's O", "neighbours_(and_how_many_O_each_metal_has)": "Zn at 1.88 Å (4 O), Zn at 1.90 Å (3 O); H at 0.973 Å", "from_the_defect_Å": 0.97, "in_the_perfect_film": "Zn at 1.87 Å (4 O), Zn at 1.92 Å (4 O), Zn at 2.03 Å (5 O), Zn at 2.32 Å (5 O)", "moved_from_there_Å": 1.93, "in_the_perfect_film_in_r²SCAN": {"C_Q_MHz": 3.86, "η": 0.39}, "C_Q_MHz": {"r²SCAN": -6.42, "LAK": -6.64, "HSE06": -6.5}, "η": {"r²SCAN": 0.78, "LAK": 0.67, "HSE06": 0.81}}, {"nucleus": "⁶⁷Zn of atom 26", "is": "a metal with a share of the trapped electrons", "neighbours": "O at 1.96 and 1.96 Å; nearest metal Zn at 2.37 Å", "from_the_defect_Å": 4.57, "in_the_perfect_film": "O at 1.90, 1.95, 1.96 and 2.02 Å; nearest metal Zn at 2.67 Å", "moved_from_there_Å": 1.0, "s_electrons_gained_in_r²SCAN": 0.14, "in_the_perfect_film_in_r²SCAN": {"C_Q_MHz": 30.5, "η": 0.35}, "C_Q_MHz": {"r²SCAN": 43.7, "LAK": 44.4, "HSE06": 44.8}, "η": {"r²SCAN": 0.42, "LAK": 0.44, "HSE06": 0.47}}, {"nucleus": "⁶⁷Zn of atom 68", "is": "a metal with a share of the trapped electrons", "neighbours": "O at 1.90, 1.97 and 2.20 Å; nearest metal Zn at 2.37 Å", "from_the_defect_Å": 2.38, "in_the_perfect_film": "O at 1.87, 1.89, 2.07 and 2.20 Å; nearest metal Zn at 2.77 Å", "moved_from_there_Å": 0.23, "s_electrons_gained_in_r²SCAN": 0.06, "in_the_perfect_film_in_r²SCAN": {"C_Q_MHz": -40.0, "η": 0.9}, "C_Q_MHz": {"r²SCAN": 24.2, "LAK": 24.6, "HSE06": 25.3}, "η": {"r²SCAN": 0.81, "LAK": 0.83, "HSE06": 0.84}}], "other_atoms_within_4_Å": {"columns": "the atom (and its neighbours), its distance from the defect in Å, C_Q in MHz in the perfect film in r²SCAN, the same here in r²SCAN, LAK and HSE06, and η here in r²SCAN", "rows": ["O 109 (GaZn2) 1.97 4.69 3.83 3.53 4.00 0.63", "Zn 59 (4 O) 2.44 27.2 38.1 38.8 38.3 0.02", "Ga 2 (4 O) 2.52 -11.2 -11.0 -10.9 -11.5 0.21", "O 120 (GaZn2) 2.61 4.60 5.00 4.75 5.07 0.14", "O 81 (Zn4) 2.86 -1.82 -1.36 -1.25 -1.39 0.89", "O 84 (GaZn3) 2.90 -2.82 -3.09 -2.95 -3.21 0.90", "Zn 52 (4 O) 2.90 15.6 19.1 19.3 19.5 0.92", "O 126 (GaZn3) 3.00 3.19 3.34 3.29 3.39 0.78", "Zn 25 (5 O) 3.12 15.4 15.5 15.9 15.6 0.50", "Zn 63 (5 O) 3.25 -22.0 -11.2 -11.5 -11.4 0.37", "O 149 (GaZn3) 3.27 -2.33 -2.91 -2.72 -3.06 0.37", "Zn 62 (4 O) 3.29 17.4 18.4 18.9 19.1 0.12", "Ga 1 (4 O) 3.43 12.6 -11.0 -11.0 -11.5 0.54", "O 118 (GaZn3) 3.44 2.81 -2.54 -2.49 2.63 0.99", "O 137 (Zn4) 3.56 -1.55 2.48 2.35 2.53 0.88", "O 116 (Zn4) 3.72 -0.87 -1.19 -1.10 -1.24 0.93", "Zn 57 (4 O, was 5 O) 3.79 -22.5 -15.8 -16.1 -16.3 0.21", "Zn 31 (4 O) 3.82 -17.2 16.8 17.0 -17.2 0.97", "O 155 (GaZn2) 3.86 4.21 4.69 4.44 4.81 0.56", "Zn 41 (4 O) 3.88 -23.7 -23.6 -23.8 -24.8 0.66", "O 111 (GaZn2) 3.88 4.84 4.11 3.78 4.29 0.81"]}, "run_times": ["r²SCAN ground state, with core levels and field gradients, in VASP, 2 runs (156 to 157 atoms): 356 to 522 s each on 16 vCPUs (AMD EPYC).", "LAK ground state, with core levels and field gradients, in VASP (157 atoms): 710 s on 16 vCPUs (Intel Xeon).", "HSE06 ground state, with core levels and field gradients, in VASP (157 atoms): 2,043 s on 16 vCPUs (Intel Xeon)."]}